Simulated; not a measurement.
{"material": "amorphous Sb₃₇S₆₃", "nominal_atomic_percent": {"S": 63.0, "Sb": 37.0}, "how_its_cells_were_made": "A learned potential (a NEP) cooled 6 melts of about 100 atoms (starting temperature 1200 K) at 0.7 K/ps, under 0.3 GPa, and another, PET-MAD, annealed them. VASP, in r²SCAN+rVV10 without spin, then relaxed each glass's atoms and volume at 0 K. The melts were cooled under a load, which was chosen to bring six trial glasses near their measured densities. So fast a quench leaves more disorder than a real glass has, and the composition may really crystallise or unmix.", "cell": "Number 4 of 6. One cell's values scatter about the glass's.", "atoms_in_the_cell": {"S": 64, "Sb": 38}, "structure": {"method": "A learned potential's quench, last relaxed in r²SCAN+rVV10 by our DFT code.", "cubic_cell_side_angstrom": 14.047, "positions_angstrom": {"S": [[9.9, 2.55, 6.13], [8.58, 10.13, 13.68], [5.35, 5.18, 7.92], [0.47, 9.64, 6.91], [5.89, 5.02, 0.5], [5.33, 6.88, 11.59], [6.77, 11.3, 10.85], [0.32, 6.89, 11.81], [3.14, 10.96, 2.34], [2.83, 6.22, 5.56], [11.68, 2.83, 9.27], [6.53, 0.98, 10.19], [11.02, 13.67, 4.91], [0.63, 12.73, 0.95], [9.15, 10.31, 8.48], [9.3, 13.85, 8.36], [3.88, 9.74, 5.61], [7.83, 5.29, 6.15], [2.92, 7.46, 0.13], [8.35, 3.28, 2.88], [12.47, 9.81, 9.81], [11.52, 7.99, 7.0], [13.41, 5.05, 7.14], [0.03, 4.85, 11.92], [11.35, 3.9, 1.06], [3.97, 4.36, 9.24], [9.01, 11.64, 2.84], [5.14, 7.51, 3.04], [11.52, 6.94, 13.32], [1.52, 12.83, 5.64], [5.9, 8.85, 8.48], [11.17, 6.39, 9.94], [12.66, 11.01, 4.09], [12.01, 1.75, 12.31], [5.9, 13.3, 1.55], [8.65, 5.15, 12.22], [8.97, 8.48, 5.34], [3.96, 11.83, 8.64], [2.7, 4.65, 2.4], [3.25, 3.4, 12.68], [12.33, 12.14, 12.24], [3.97, 1.08, 6.71], [5.31, 3.68, 4.32], [13.93, 8.97, 1.32], [13.58, 7.31, 4.49], [0.68, 0.53, 11.33], [8.34, 3.66, 9.04], [7.34, 13.91, 4.88], [8.94, 13.45, 12.74], [4.95, 10.43, 13.55], [2.82, 1.1, 3.15], [6.73, 1.99, 13.66], [11.59, 0.16, 1.26], [0.75, 1.91, 0.7], [3.55, 0.06, 13.38], [2.5, 5.69, 9.49], [10.6, 8.57, 2.28], [8.2, 8.28, 12.81], [13.75, 3.3, 3.68], [7.23, 9.57, 5.15], [10.76, 5.42, 4.22], [0.34, 1.82, 6.74], [2.61, 9.45, 11.13], [13.38, 12.83, 8.54]], "Sb": [[8.95, 1.53, 10.12], [3.0, 1.3, 11.37], [8.08, 13.9, 2.53], [5.42, 7.86, 5.57], [3.48, 9.54, 8.11], [0.38, 0.68, 2.85], [9.14, 8.01, 7.83], [2.82, 7.19, 11.6], [13.32, 14.04, 13.46], [0.03, 3.29, 8.66], [9.17, 11.28, 11.52], [12.06, 10.56, 1.73], [13.18, 7.12, 8.67], [3.76, 13.56, 4.86], [11.58, 4.9, 11.88], [0.02, 11.6, 10.57], [10.33, 1.86, 0.02], [6.49, 13.76, 12.33], [5.56, 10.85, 1.89], [11.28, 0.73, 7.13], [8.31, 5.58, 3.71], [2.56, 10.15, 0.03], [6.31, 4.25, 12.25], [0.56, 9.55, 4.4], [9.3, 6.48, 0.16], [10.78, 3.02, 3.58], [6.66, 11.2, 8.35], [12.34, 10.66, 7.47], [2.72, 7.03, 3.24], [4.35, 2.12, 0.52], [6.39, 3.3, 6.53], [13.99, 4.17, 1.45], [10.38, 4.42, 7.77], [5.55, 7.46, 14.02], [9.09, 12.2, 5.27], [1.82, 0.05, 7.72], [2.89, 3.79, 4.76], [12.55, 7.07, 2.3]]}}, "density": {"method": "The volume that VASP's r²SCAN+rVV10 gave after the learned potential's quench.", "known_error": "It was about 4% under the measured density in 32 chalcogenide glasses and films.", "g_per_cm3": 4.0}, "thermal_conductivity": {"method": "Calculated by the harmonic theory of Allen and Feldman, in r²SCAN+rVV10 without spin, by our plane-wave PAW DFT code. That relaxed the cell's atoms again at its volume, to 0.003 eV/Å, and found its force constants by perturbation theory, at 300 eV and Γ. They were interpolated to 4×4×4 wavevectors, with the long-ranged forces of the Born charges. A mode's diffusivity sums its couplings to the others by the heat flux, and we gave that sum's delta function a Gaussian's standard deviation of 0.48 meV, which is four spacings of the lower half of the modes. The modes have Bose–Einstein statistics, and the structure is frozen at every temperature. Anharmonicity, the long free paths of sound waves, any electrons' heat and a film's interfaces are left out.", "known_error": "It usually reads low, and it failed its check on changes. For about 35 chalcogenide glasses and films at room temperature, it gave a median of about 0.75 of the measured value, and 0.6 to 1.15 for eight in ten. Most bulk selenides read about 0.7, as did Ge₂Sb₂Te₅, the best-measured film, while one laboratory's films and two Te-rich glasses mostly read high. It followed the changes among bulk Ge–Ga–Se glasses, but among like tellurides it did worse than assuming none. Other temperatures are unchecked, and many such glasses soften or crystallise below 600 K.", "at_300_k_w_per_m_k": 0.209, "along_x_y_and_z_at_300_k_w_per_m_k": [0.219, 0.211, 0.198], "by_temperature_w_per_m_k": {"100 K": 0.162, "150 K": 0.186, "200 K": 0.198, "250 K": 0.205, "300 K": 0.209, "400 K": 0.214, "500 K": 0.216, "600 K": 0.217}}, "run_times": ["r²SCAN+rVV10 relaxation, perturbation theory with a field and Allen–Feldman sums in our DFT code (102 atoms): 753 s on 16 vCPUs (AMD EPYC)."]}